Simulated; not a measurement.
{"formula": "W3CrB4", "space_group": "Amm2", "property": "relaxed structure and formation energy", "method": {"name": "r²SCAN", "program": "our DFT code", "known_error": "On magnetic metals in our tests, it missed measured formation enthalpies by 0.08 eV per atom and volumes by 2% on average. Its competing phases and elements may have used any of our builds. Put on one zero, their energies agreed within 0.13 meV per atom in nine of ten, but about one magnetic run in fifty ended in another state."}, "notes": ["A learned potential took the relaxation's first steps, and DFT finished it. No distortion of lower symmetry was looked for, except any that an order of spins or orbitals brings, so the crystal may be unstable against one.", "The values with spin–orbit coupling rest on a further run, with no atom moved and the spins started along c. All the others leave it out. In our tests on six compounds, our DFT code and VASP differed by 0.01 eV per atom on average in the coupling's effect on the formation energy.", "The hull is built from a list of measured and predicted phases of these elements, in the same method. Most of those were relaxed by a learned potential and then loosely by DFT, which in a few left the potential's cell as it was.", "In our tests the cohesive energies of 22 transition metals missed by 0.4 eV per atom on average, and a compound carries its elements' errors in proportion.", "The states at the Fermi level are averaged over about 0.1 eV.", "A label such as W1 counts that element's sites, in the structure's order.", "The formation energy is relative to bcc W, antiferromagnetic bcc Cr and α-rhombohedral B.", "r²SCAN puts the magnetic metals Cr, Fe and Co too low in energy beside many of their compounds, so one that has been made can seem unstable, most of all where that element is among its competing phases. In our tests, the formation energies of CoSb, Co₂P, Zr₂Co, HfCo₂, FeGe, FeSi and Cr₃Si lay about 0.1 to 0.2 eV per atom above measured ones, but those of Pt's alloys with Cr or Fe (CrPt₃, FePt, FePt₃ and Fe₃Pt) lay about as far below.", "r²SCAN can give a metal moments that are too large, or that the real one lacks, and can choose the wrong order."], "values": {"formation_energy_eV_per_atom": -0.391, "energy_above_hull_meV_per_atom": 0, "cohesive_energy_eV_per_atom": 6.91, "band_gap_eV": 0.0, "states_at_fermi_level_per_eV_per_atom": 0.39, "unenhanced_sommerfeld_coefficient_mJ_per_K2_per_mol_of_atoms": 0.93, "density_g_per_cm3": 13.44, "volume_Å3_per_atom": 9.99, "magnetic_order": "ferromagnetic", "kind_of_order_is_decided_in_this_method": true, "net_moment_μB_per_formula_unit": 1.87, "formation_energy_with_spin_orbit_eV_per_atom": -0.375, "band_gap_with_spin_orbit_eV": 0.0, "states_at_fermi_level_with_spin_orbit_per_eV_per_atom": 0.4, "dimensions_of_bonding": 3, "is_polar": true, "nearest_neighbours_Å": {"B–B": 1.79, "Cr–B": 2.25, "W–B": 2.29}, "neighbours": {"W1": "7 B (4 at 2.32, 2 at 2.34 and 1 at 2.44 Å), 8 W (4 at 2.82, 2 at 2.87 and 2 at 3.16 Å) and 2 Cr at 3.04 Å", "W2": "7 B at 2.29 to 2.40 Å, 3 Cr at 2.81 Å and 7 W at 2.82 to 3.16 Å", "Cr": "7 B (4 at 2.25, 2 at 2.28 and 1 at 2.51 Å) and 8 W (6 at 2.81 and 2 at 3.04 Å)", "B1": "2 B at 1.90 Å (112° apart) and 7 W (4 at 2.32, 2 at 2.34 and 1 at 2.44 Å)", "B2": "2 B at 1.79 Å (110° apart), 3 Cr (2 at 2.28 and 1 at 2.51 Å) and 4 W at 2.29 Å", "B3": "2 B at 1.79 and 1.90 Å (111° apart), 2 Cr at 2.25 Å and 5 W (2 at 2.32, 2 at 2.36 and 1 at 2.40 Å)"}, "shortest_distances_of_other_pairs_Å": {"Cr–Cr": 3.16}, "lowest_mixture_of_other_formulas": [{"formula": "WB", "space_group": "I4_1/amd", "share_of_atoms": 0.5, "formation_energy_eV_per_atom": -0.379, "structure_is_from": "the Materials Project"}, {"formula": "WCrB2", "space_group": "Amm2", "share_of_atoms": 0.5, "formation_energy_eV_per_atom": -0.402, "structure_is_from": "the Materials Project"}], "energy_above_that_mixture_meV_per_atom": 0}, "structure": {"cell": {"a": 6.083, "b": 3.158, "c": 8.319}, "sites": [["W", "2a", 0, 0, 0], ["W", "4c", 0.2545, 0, 0.2899], ["Cr", "2b", 0.5, 0, 0.0035], ["B", "2a", 0, 0, 0.7069], ["B", "2b", 0.5, 0, 0.7016], ["B", "4c", 0.2582, 0, 0.5787]], "relaxed_in": "r²SCAN", "before_relaxation": {"source": "a calculated one, made by putting other elements into a structure from the Materials Project or the Crystallography Open Database and relaxing it with the learned potential PET-OMat", "space_group": "Amm2", "cell": {"a": 6.092, "b": 3.153, "c": 8.364}, "sites": [["W", "2a", 0, 0, 0], ["W", "4c", 0.2581, 0, 0.2895], ["Cr", "2b", 0.5, 0, 0.0037], ["B", "2a", 0, 0, 0.7073], ["B", "2b", 0.5, 0, 0.7005], ["B", "4c", 0.2581, 0, 0.579]]}}, "notes_on_the_results": {"notes": ["Another structure of this formula, one built by analogy with a form of W₃MnB₄, in space group Pmm2, lies 4 meV per atom below the crystal, which counts as a tie, and has nearly the same volume."]}, "run_times": {"relaxation_and_ground_state": ["Our DFT code, r²SCAN single point, 17 runs: from 9 s (8 atoms, 432 k-points, light settings) to 2.4 min (32 atoms, 144 k-points, spin-polarised, light settings) on 4 vCPUs, summing to 9.8 min.", "Our DFT code, r²SCAN single point, 3 runs (16 atoms, spin-polarised, light settings): from 9 s (216 k-points) to 12 s (192 k-points) on 16 vCPUs, summing to 32 s.", "Our DFT code, r²SCAN single point (32 atoms, 144 k-points, spin-polarised, light settings): 4 s on one H100 GPU.", "Our DFT code, r²SCAN relaxation, 3 runs (spin-polarised): from 13 s (8 atoms, 432 k-points, 7 steps) to 92 s (32 atoms, 120 k-points, 5 steps) on 16 vCPUs (AMD EPYC), summing to 2.2 min.", "Our DFT code, r²SCAN relaxation (16 atoms, 275 k-points, spin-polarised, 6 steps): 4.7 min on 4 vCPUs (Intel Xeon Platinum 8375C).", "Our DFT code, r²SCAN single point with band energies (8 atoms, 1,152 k-points, bands at 468 k-points, spin-polarised): 4 s on one H100 GPU.", "Our DFT code, r²SCAN single point with density of states (8 atoms, 300 k-points, 2,400-point k-mesh for the density of states, spin-polarised): 44 s on 4 vCPUs (Intel Xeon 6975P-C).", "Our DFT code, r²SCAN+SOC single point with density of states (8 atoms, 300 k-points, 2,400-point k-mesh for the density of states): 23 s on 16 vCPUs (AMD EPYC).", "Together these used 1.9 vCPU-hours and 8 s of an H100."]}}